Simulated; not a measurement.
{"formula": "NaBiH2F8", "space_group": "P-1", "property": "spin–orbit splittings at the band edges", "method": {"name": "r²SCAN with spin–orbit coupling", "program": "dft", "known_error": "In our tests on 11 semiconductors with no atom heavier than tellurium, r²SCAN's split-off energies were typically 5% under the measured ones (in Carrier and Wei, arXiv:cond-mat/0403409), while its gaps are usually too narrow, and its spin splittings have had only one test against measurement (Sakano et al., arXiv:1205.3005)."}, "notes": ["The bands, and so the gap, were made self-consistent with spin–orbit coupling, with no atom moved.", "The crystal has an inversion, which with time reversal keeps every level twofold, so no band's spins are split.", "Coordinates of k are in the reciprocal axes of the conventional cell.", "The remaining notes are on the crystal's structure and ground state.", "The gap of a halide in r²SCAN+rVV10 is typically 25 to 35% too narrow, by our tests."], "values": {"r²SCAN_gap_without_the_coupling_eV": 3.67, "r²SCAN_gap_with_the_coupling_eV": 3.71, "valence_top_at": "zone-boundary point k = (0.5, 0.5, 0)", "conduction_bottom_at": "Γ", "valence_spin_splitting_meV": 0, "valence_spin_splitting_coefficient_α_eV_Å": 0, "conduction_spin_splitting_meV": 0, "conduction_spin_splitting_coefficient_α_eV_Å": 0}, "structure": {"cell": {"a": 4.7, "b": 4.797, "c": 6.949, "alpha": 86.31, "beta": 90.38, "gamma": 74.63}, "sites": [["Na", "1a", 0, 0, 0], ["Bi", "1b", 0, 0, 0.5], ["H", "2i", 0.3011, 0.4271, 0.8459], ["F", "2i", 0.2249, 0.7824, 0.2877], ["F", "2i", 0.2294, 0.7485, 0.7278], ["F", "2i", 0.2671, 0.2565, 0.5051], ["F", "2i", 0.303, 0.2944, 0.9531]], "relaxed_in": "r²SCAN+rVV10", "starting_structure": "a calculated one from the Alexandria database"}, "ground_state": {"method": "r²SCAN+rVV10", "program": "dft", "energy_above_hull_meV_per_atom": 38, "magnetic_order": "none"}, "notes_on_the_results": {"notes": ["Without the coupling, neither edge is a threefold level that lies clear of the other bands, so no split-off energy is given."]}, "run_times": {"this_property": ["r²SCAN single point (12 atoms, 64 k-points): 7 s on 4 vCPUs (AMD EPYC).", "r²SCAN single point (12 atoms, 280 k-points): 11 s on 16 vCPUs (Intel Xeon).", "r²SCAN single point with band energies (12 atoms, 64 k-points, bands at 218 k-points): 4 s on 16 vCPUs (AMD EPYC).", "r²SCAN single point with band energies (12 atoms, 64 k-points, bands at 14 k-points): 8 s on 4 vCPUs (AMD EPYC).", "r²SCAN+SOC single point with band energies (12 atoms, 64 k-points, with a search for the band edges over many further k-points): 6 s on 16 vCPUs (AMD EPYC).", "Together these used 6.6 vCPU-minutes."]}}